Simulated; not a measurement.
{"formula": "RbAu5", "space_group": "P6/mmm", "property": "surface energy and work function", "of": {"face": "(0 0 0 1)", "terminations": ["3 Au, with RbAu2 at 2.23 Å beneath it as cut", "RbAu2, with 3 Au at 2.23 Å beneath it as cut"]}, "method": {"name": "r²SCAN on a slab", "program": "dft", "known_error": "In our r²SCAN tests, work functions were 0.2 eV too low on average and up to 0.7 (37 faces of 16 crystals), and five elements' mean surface energies within 21% of measurement; compounds' are untested."}, "notes": ["The surface stress is rough: in our test on one face of a metal, it went from 0.8 to 1.9 N/m with the mesh and the thickness.", "The cut breaks 20.3 Au–Au (2.80 Å) and 20.3 Rb–Au (3.68 Å) bonds per nm², for the two new faces together.", "The slab's two sides differ, so its energy and stress are their means, and any pair of numbers is in the order of the terminations.", "The slab is bare and stoichiometric. A learned potential (PET-OMat) chose its cut and starting positions, from which r²SCAN relaxed it, with its middle held. A reconstruction may have been missed, and no other thickness was tried.", "The values leave out spin–orbit coupling."], "caution": "Some of these results are doubtful; see the notes after them.", "values": {"mean_surface_energy_J_per_m2": 0.85, "work_function_eV": [4.87, 2.88], "mean_tensile_surface_stress_averaged_over_directions_N_per_m": 1.6, "outer_atoms_move_out_from_slab_middle_A": [{"Au": -0.04}, {"Rb": {"least": 0.64, "greatest": 1.05}, "Au": {"least": 0.01, "greatest": 0.12}}]}, "structure": {"cell": {"a": 5.843, "c": 4.461}, "sites": [["Rb", "1a", 0, 0, 0], ["Au", "2c", "1/3", "2/3", 0], ["Au", "3g", 0.5, 0, 0.5]], "relaxed_in": "r²SCAN", "starting_structure": "a measured one from the Crystallography Open Database", "slab": {"atoms": 48, "thickness_A": 17.8, "surface_cell": {"a": 5.84, "b": 10.12, "gamma": 90.0}}}, "ground_state": {"method": "r²SCAN", "program": "dft", "energy_above_hull_meV_per_atom": 0, "magnetic_order": "none"}, "notes_on_the_results": {"notes": ["Relaxing doubles the face's cell.", "It moves Rb atoms by up to 1.5 Å, so the values are of a face that has rearranged, and may no longer end as it was cut.", "Another cut of this face gives 0.89 J/m²."]}, "run_times": {"this_property": ["The learned potential PET-OMat, first guess at the structure, which DFT may not use (6 atoms): 8 s on 4 vCPUs (AMD EPYC).", "The learned potential PET-OMat, screening and relaxations of candidate slabs, 3 runs (at most 112 atoms): from 40 s (1 face) to 3.4 min (12 faces) on 16 vCPUs (Intel Xeon), summing to 5.2 min.", "r²SCAN relaxation in a fixed cell, 6 runs (cell with vacuum): from 28 s (18 atoms, 63 k-points, 4 steps) to 3.7 min (48 atoms, 28 k-points, 4 steps) on 16 vCPUs (Intel Xeon), summing to 12 min.", "r²SCAN single point, 9 runs: from 22 s (12 atoms, 900 k-points) to 6.5 min (48 atoms, 60 k-points, cell with vacuum) on 16 vCPUs (Intel Xeon), summing to 26 min.", "r²SCAN single point, 2 runs (6 atoms): 2.2 min (1,690 k-points) and 2.4 min (1,728 k-points) on 4 vCPUs (Intel Xeon).", "Together these used 12 vCPU-hours.", "These runs were for 6 cuts of its faces together."]}}